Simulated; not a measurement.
{"formula": "LiZrIrPb", "space_group": "F-43m", "property": "effective masses", "method": {"name": "r²SCAN without spin–orbit coupling or phonons, as the bare bands' conductivity masses, averaged over each edge's carriers at 300 K", "program": "The DFT code and BoltzTraP2 26.3.1"}, "notes": ["The distance to the next band is the least at one k-point, among the states within 0.1 eV of the edge.", "Spin–orbit coupling on its heavy atoms can change the masses markedly.", "Spin–orbit coupling splits a degenerate valence top, and in our tests on nine cubic crystals made the holes' density-of-states mass 1.8 times lighter.", "Coordinates of k are in the reciprocal axes of the conventional cell.", "The remaining notes are on the crystal's structure and ground state.", "In an intermetallic compound, boride, carbide or silicide of a transition metal, the gap in r²SCAN can be too wide as well as too narrow.", "With spin–orbit coupling a gap in r²SCAN is usually too narrow, so it needn't be nearer the real one than the gap without."], "caution": "Some of these results are doubtful; see the notes after them.", "values": {"electron_mass_mₑ": 3.0, "electron_density_of_states_mass_mₑ": 3.8, "effective_density_of_conduction_states_at_300_K_per_cm3": 1.9e+20, "conduction_bottom_at": "Γ", "distance_to_the_next_conduction_band_eV": 0.15, "hole_mass_mₑ": 0.72, "hole_density_of_states_mass_mₑ": 3.1, "effective_density_of_valence_states_at_300_K_per_cm3": 1.4e+20, "valence_top_at": "L", "distance_to_the_next_valence_band_eV": 0.0}, "structure": {"cell": {"a": 6.544}, "sites": [["Li", "4a", 0, 0, 0], ["Zr", "4c", 0.25, 0.25, 0.25], ["Ir", "4b", 0.5, 0.5, 0.5], ["Pb", "4d", 0.75, 0.75, 0.75]], "relaxed_in": "r²SCAN", "starting_structure": "a calculated one from the Open Quantum Materials Database"}, "ground_state": {"method": "r²SCAN", "program": "dft", "energy_above_hull_meV_per_atom": 42, "magnetic_order": "none"}, "notes_on_the_results": {"notes": ["Two bands meet at the valence top, to within 5 meV.", "HSE06 puts the conduction bottom at X, so the electrons' masses may differ from these.", "With spin–orbit coupling the conduction bottom is at a point near k = (0.71, 0.71, 0), so the electrons' masses may differ from these."], "on_the_method": {"known_error": "We have no test on bands as narrow as its electrons', whose masses depend strongly on the functional, and whose real carriers often hop as small polarons."}}, "run_times": {"this_property": ["r²SCAN single point with band energies, 6 runs (4 atoms, 5×5×5 k-mesh): from 4 s (bands at 35 k-points) to 11 s (bands at 320 k-points) on 4 vCPUs, summing to 49 s.", "BoltzTraP2, band interpolation and Boltzmann transport (4 atoms, 5 bands, 611 irreducible k-points): 41 s on 4 vCPUs (AMD EPYC).", "Together these used 6.0 vCPU-minutes."]}}